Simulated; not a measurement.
{"material": "amorphous Fe₆₅Nb₂₀Si₁₅", "nominal_atomic_percent": {"Fe": 65.0, "Nb": 20.0, "Si": 15.0}, "how_its_cells_were_made": "The learned potential PET-OMat-S 1.0 cooled 4 melts of about 100 atoms (starting temperature 1900 to 2000 K) at 21 to 22 K/ps, with its pressure corrected to DFT's, to 45% of their starting temperature, and then to 300 K in a few ps. VASP, in r²SCAN at one k-point, with collinear spin from a ferromagnetic start, then relaxed each glass's atoms and volume at 0 K. So fast a quench leaves more disorder than a real glass has, and the composition may really crystallise or unmix.", "cell": "Number 2 of 4. One cell's values scatter about the glass's.", "atoms_in_the_cell": {"Fe": 65, "Nb": 20, "Si": 15}, "structure": {"method": "A learned potential's quench, relaxed in r²SCAN by VASP.", "cubic_cell_side_angstrom": 10.938, "positions_angstrom": {"Fe": [[6.04, 0.13, 3.28], [1.15, 0.17, 5.07], [1.76, 5.93, 2.33], [2.9, 10.3, 0.52], [9.37, 8.0, 8.17], [10.92, 7.21, 1.57], [2.43, 8.23, 2.53], [1.94, 3.21, 10.45], [6.45, 7.1, 4.2], [5.73, 2.39, 3.86], [8.05, 3.97, 8.82], [7.09, 9.55, 7.46], [7.52, 1.21, 10.23], [3.13, 9.55, 9.0], [4.27, 9.69, 2.43], [6.1, 5.09, 10.66], [8.37, 9.66, 3.95], [1.18, 2.6, 5.92], [7.34, 5.82, 1.93], [3.46, 4.68, 0.69], [5.16, 8.23, 8.84], [10.51, 6.12, 4.6], [0.08, 0.71, 7.42], [9.31, 5.49, 7.14], [4.69, 8.72, 0.18], [3.74, 10.68, 4.61], [2.38, 5.03, 8.95], [4.55, 5.91, 5.39], [0.69, 9.46, 1.19], [0.39, 6.7, 8.76], [8.09, 1.07, 7.79], [9.9, 3.76, 4.98], [9.77, 10.75, 0.14], [9.97, 9.84, 6.26], [3.46, 2.04, 5.26], [4.17, 6.45, 10.14], [5.13, 3.53, 6.01], [2.09, 9.04, 5.83], [7.89, 3.74, 0.35], [6.15, 9.45, 5.02], [4.39, 9.52, 6.78], [3.82, 2.61, 7.97], [5.45, 0.91, 6.29], [0.93, 5.45, 0.11], [6.09, 4.75, 4.0], [10.04, 5.1, 2.41], [8.13, 1.37, 3.58], [6.65, 1.88, 1.57], [5.7, 7.6, 6.58], [1.36, 2.67, 8.25], [8.3, 5.38, 4.45], [7.86, 10.77, 1.59], [9.87, 1.29, 5.36], [1.57, 1.97, 3.62], [9.95, 3.01, 7.27], [9.46, 10.32, 8.71], [7.95, 3.6, 2.86], [6.59, 7.28, 0.07], [0.7, 5.0, 6.78], [6.23, 2.53, 8.18], [9.18, 8.82, 1.49], [0.93, 10.73, 9.71], [10.38, 2.75, 2.94], [10.36, 3.68, 0.48], [0.8, 9.07, 8.06]], "Nb": [[2.05, 7.74, 10.54], [9.96, 1.95, 9.61], [8.44, 7.73, 5.79], [5.07, 2.64, 10.48], [4.53, 6.52, 2.18], [0.1, 8.61, 3.93], [7.51, 9.39, 10.19], [2.92, 7.16, 7.47], [7.21, 6.77, 8.52], [7.62, 2.98, 5.79], [5.03, 5.01, 8.19], [3.55, 4.12, 3.62], [6.6, 8.68, 2.17], [0.93, 1.28, 0.94], [2.65, 0.4, 7.24], [2.18, 6.56, 4.75], [9.09, 6.19, 10.63], [3.72, 1.75, 1.89], [5.27, 0.1, 8.91], [10.3, 0.09, 2.9]], "Si": [[7.71, 0.2, 5.64], [2.94, 1.15, 9.83], [10.72, 4.48, 9.09], [10.39, 8.56, 10.24], [1.01, 4.32, 4.14], [1.57, 3.61, 1.82], [5.56, 10.92, 0.67], [2.95, 4.46, 6.51], [5.55, 3.96, 1.83], [6.82, 5.5, 6.28], [8.84, 7.27, 3.17], [0.2, 7.43, 6.46], [4.21, 8.21, 4.47], [9.06, 1.83, 1.23], [2.05, 10.65, 2.82]]}}, "density": {"method": "The volume that VASP's r²SCAN gave after the learned potential's quench.", "known_error": "Against 31 measured amorphous metals it was 3% high on average, and its root-mean-square error in a change was 9%.", "g_per_cm3": 7.5}}